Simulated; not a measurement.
{"formula": "NiCoAs2S2", "space_group": "P2_1", "property": "Bader charges", "method": {"name": "r²SCAN, with Bader's analysis of the density", "program": "our DFT code", "known_error": "In our tests on over 100 crystals, our DFT code's and VASP's mean charges of an element differed by 0.01 e in the median, and by about 0.3 e at most, in perchlorates, where our DFT code's match a calculation with all the electrons."}, "notes": ["A Bader charge is not an oxidation state: in a salt it's usually smaller, and in an alloy it also counts how the atoms share the space.", "Our own script averages the atoms' charges, and gives any maximum of the density on a bond between two like atoms of a non-metal or metalloid to those atoms.", "Electrons between the atoms, as in an electride, count as an atom's unless the density has a maximum there.", "The remaining notes are on the crystal's structure and ground state.", "r²SCAN can give a metal moments that are too large, or that the real one lacks, and can choose the wrong order."], "structure": {"cell": {"a": 5.633, "b": 5.637, "c": 5.629, "beta": 90.04}, "sites": [["Ni", "2a", 0.0061, 0, 0.2437], ["Co", "2a", 0.4953, 0.9885, 0.7443], ["As", "2a", 0.1238, 0.6103, 0.366], ["As", "2a", 0.3858, 0.3721, 0.8716], ["S", "2a", 0.1209, 0.8813, 0.8622], ["S", "2a", 0.3891, 0.1124, 0.3692]], "relaxed_in": "r²SCAN", "starting_structure": "a calculated one from the Materials Project"}, "values": {"mean_charges_e": {"Ni": 0.42, "Co": 0.44, "As": 0.22, "S": -0.65}, "mean_basin_volumes_Å3": {"Ni": 10.8, "Co": 10.4, "As": 16.7, "S": 17.4}}, "ground_state": {"method": "r²SCAN", "program": "our DFT code", "energy_above_hull_meV_per_atom": 14, "magnetic_order": "ferromagnetic"}, "run_times": {"this_property": ["Our DFT code, r²SCAN single point with Bader charges (12 atoms, 560 k-points, spin-polarised): 2.2 min on 16 vCPUs (AMD EPYC)."]}}